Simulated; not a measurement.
{"formula": "Rb2BaOs2O7", "space_group": "I4/mmm", "property": "altermagnetism and spin splitting", "method": {"name": "r²SCAN", "program": "dft", "known_error": "Its classing of a given order agreed with a second analysis for all 137 antiferromagnets in our tests, so it is as sure as the calculated order and structure."}, "notes": ["The values leave out spin–orbit coupling.", "The remaining notes are on the crystal's structure and ground state.", "With spin–orbit coupling a gap in r²SCAN is usually too narrow, so it needn't be nearer the real one than the gap without.", "The magnetic orders were compared without spin–orbit coupling, which is strong on Os, and can change which is lowest.", "r²SCAN can choose the wrong magnetic order, or give one to a crystal that really has none."], "caution": "The crystal's structure or ground state is in some doubt; see the notes after the results.", "structure": {"cell": {"a": 3.948, "c": 22.432}, "sites": [["Rb", "4e", 0, 0, 0.1919], ["Ba", "2a", 0, 0, 0], ["Os", "4e", 0, 0, 0.4063], ["O", "2b", 0, 0, 0.5], ["O", "4e", 0, 0, 0.3235], ["O", "8g", 0, 0.5, 0.0892]], "relaxed_in": "r²SCAN", "starting_structure": "a calculated one from the Open Quantum Materials Database"}, "values": {"is_altermagnet": false, "largest_spin_moment_within_a_sphere_μB": 1.0}, "ground_state": {"method": "r²SCAN", "program": "dft", "energy_above_hull_meV_per_atom": 25, "magnetic_order": "antiferromagnetic"}, "notes_on_the_results": {"notes": ["In the calculated order, spins are opposed in all of the Os–Os pairs at 3.95 Å and in all at 4.20 Å. The real crystal's pattern can be another.", "It isn't an altermagnet, since a translation takes one spin's atoms to the other's, which makes the two spins' bands the same at every k-point. None of the orders that were searched is one.", "The remaining notes are on the crystal's structure and ground state.", "Without a U, the gap in r²SCAN of a compound with moments on an open d shell can be several times too narrow."]}}